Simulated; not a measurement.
{"formula": "Ca7VN6", "space_group": "Pbcn", "property": "relaxed structure and formation energy", "method": {"name": "r²SCAN", "program": "dft", "known_error": "On compounds other than oxides and halides in our tests, it missed measured formation enthalpies by 0.06 eV per atom and volumes by 1.6% on average. Its competing phases and elements may have used any of our builds. Put on one zero, their energies agreed within 0.13 meV per atom in nine of ten, but about one magnetic run in fifty ended in another state."}, "notes": ["A learned potential took the relaxation's first steps, and DFT finished it. No distortion of lower symmetry was looked for, except any that an order of spins or orbitals brings, so the crystal may be unstable against one.", "The hull is built from a list of measured and predicted phases of these elements, in the same method. Most of those were relaxed by a learned potential and then loosely by DFT, which in a few left the potential's cell as it was.", "In our tests the cohesive energies of 22 transition metals missed by 0.4 eV per atom on average, and a compound carries its elements' errors in proportion.", "A label such as Ca1 counts that element's sites, in the structure's order.", "The formation energy is relative to fcc Ca, bcc V and N₂ molecules.", "Its gap is called direct or indirect in the zone of the magnetic cell, which is twice as large as the crystal's primitive cell and folds its bands.", "r²SCAN can choose the wrong magnetic order, or give one to a crystal that really has none."], "caution": "Some of these results are doubtful; see the notes after them.", "values": {"formation_energy_eV_per_atom": -1.119, "energy_above_hull_meV_per_atom": 83, "cohesive_energy_eV_per_atom": 4.55, "band_gap_eV": 0.48, "gap_is_direct": false, "least_direct_gap_eV": 0.49, "density_g_per_cm3": 3.11, "volume_Å3_per_atom": 15.87, "magnetic_order": "antiferromagnetic", "kind_of_order_is_decided_in_this_method": true, "net_moment_μB_per_formula_unit": 0.0, "dimensions_of_bonding": 3, "is_polar": false, "nearest_neighbours_Å": {"V–N": 1.82, "Ca–N": 2.35}, "neighbours": {"Ca1": "4 N (2 at 2.54 and 2 at 2.58 Å) [CaN₄, with angles of 71, 72, 131 and 132°]", "Ca2": "5 N (4 at 2.38 to 2.54 and 1 at 3.05 Å) and 1 Ca at 3.05 Å [1 more N at 3.52 Å]", "Ca3": "5 N (4 at 2.35 to 2.56 and 1 at 2.98 Å) [1 more N at 3.45 Å]", "Ca4": "5 N at 2.38 to 2.71 Å [distorted CaN₅ square pyramid]", "V": "4 N (2 at 1.82 and 2 at 1.83 Å) [VN₄ tetrahedron]", "N1": "1 V at 1.82 Å and 6 Ca at 2.39 to 3.05 Å", "N2": "1 V at 1.83 Å and 5 Ca at 2.35 to 2.56 Å", "N3": "6 Ca at 2.38 to 2.54 Å"}, "shortest_distances_of_other_pairs_Å": {"Ca–V": 3.05}, "lowest_mixture_of_other_formulas": [{"formula": "Ca5VN5", "space_group": "Pbcm", "share_of_atoms": 0.786, "formation_energy_eV_per_atom": -1.285, "structure_is_from": "the Materials Project"}, {"formula": "Ca2N", "space_group": "R-3m", "share_of_atoms": 0.214, "formation_energy_eV_per_atom": -0.897, "structure_is_from": "the Materials Project"}], "energy_above_that_mixture_meV_per_atom": 83}, "structure": {"cell": {"a": 11.002, "b": 6.276, "c": 12.868}, "sites": [["Ca", "4c", 0, 0.0546, 0.25], ["Ca", "8d", 0.0356, 0.2306, 0.5217], ["Ca", "8d", 0.2106, 0.3893, 0.1199], ["Ca", "8d", 0.2332, 0.3404, 0.872], ["V", "4c", 0, 0.5563, 0.25], ["N", "8d", 0.0589, 0.3895, 0.3545], ["N", "8d", 0.1233, 0.2735, 0.7027], ["N", "8d", 0.1636, 0.0859, 0.9952]], "relaxed_in": "r²SCAN", "before_relaxation": {"source": "a calculated one from the Materials Project", "space_group": "Pbcn", "cell": {"a": 11.135, "b": 6.328, "c": 12.927}, "sites": [["Ca", "4c", 0, 0.0487, 0.25], ["Ca", "8d", 0.0358, 0.2291, 0.5193], ["Ca", "8d", 0.2133, 0.3901, 0.1196], ["Ca", "8d", 0.2315, 0.3413, 0.8715], ["V", "4c", 0, 0.5499, 0.25], ["N", "8d", 0.064, 0.3816, 0.3517], ["N", "8d", 0.1216, 0.2772, 0.7003], ["N", "8d", 0.163, 0.0878, 0.9956]]}}, "notes_on_the_results": {"notes": ["Through its 4 to 5 N, each Ca shares edges with 0 to 7 Ca and 1 to 2 V, and corners with 10 to 18 Ca (Ca–N–Ca 79 to 173°) and 0 to 1 V. Through its 4 N, V shares edges with 8 Ca, and corners with 6 Ca.", "No other structure of this formula was found to lie lower.", "In r²SCAN, a gap as narrow as this crystal's is often half the real one, or less."]}, "run_times": {"relaxation_and_ground_state": ["The learned potential PET-OMat, first guess at the structure, which DFT may not use (56 atoms): 11 s on 4 vCPUs (AMD EPYC).", "r²SCAN single point, 19 runs: from 5 s (56 atoms, 16 k-points, light settings) to 2.8 min (112 atoms, 36 k-points, spin-polarised) on 16 vCPUs, summing to 17 min.", "r²SCAN relaxation (56 atoms, 54 k-points, spin-polarised, 6 steps): 72 s on 16 vCPUs (AMD EPYC).", "r²SCAN single point with band energies, 3 runs (112 atoms, 36 k-points, spin-polarised): from 5.0 min (bands at 7 k-points) to 10 min (bands at 16 k-points) on 16 vCPUs, summing to 20 min.", "Together these used 10 vCPU-hours."]}}